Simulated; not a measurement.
{"formula": "Zr2MnFe", "space_group": "P4/mmm", "property": "Bader charges", "method": {"name": "r²SCAN, with Bader's analysis of the density", "program": "our DFT code", "known_error": "In our tests on over 100 crystals, our DFT code's and VASP's mean charges of an element differed by 0.01 e in the median, and by about 0.3 e at most, in perchlorates, where our DFT code's match a calculation with all the electrons."}, "notes": ["A Bader charge is not an oxidation state: in a salt it's usually smaller, and in an alloy it also counts how the atoms share the space.", "Our own script averages the atoms' charges, and gives any maximum of the density on a bond between two like atoms of a non-metal or metalloid to those atoms.", "Electrons between the atoms, as in an electride, count as an atom's unless the density has a maximum there.", "The remaining notes are on the crystal's structure and ground state.", "r²SCAN puts the magnetic metals Cr, Fe and Co too low in energy beside many of their compounds, so one that has been made can seem unstable, most of all where that element is among its competing phases.", "r²SCAN can give a metal moments that are too large, or that the real one lacks, and can choose the wrong order."], "values": {"mean_charges_e": {"Zr": 1.09, "Mn": -0.97, "Fe": -1.21}, "mean_basin_volumes_Å3": {"Zr": 16.0, "Mn": 19.4, "Fe": 19.7}}, "structure": {"cell": {"a": 4.652, "c": 3.287}, "sites": [["Zr", "2e", 0, 0.5, 0.5], ["Mn", "1a", 0, 0, 0], ["Fe", "1c", 0.5, 0.5, 0]], "relaxed_in": "r²SCAN", "starting_structure": "a calculated one from the Alexandria database"}, "ground_state": {"method": "r²SCAN", "program": "our DFT code", "energy_above_hull_meV_per_atom": 138, "magnetic_order": "ferrimagnetic"}, "notes_on_the_results": {"notes": ["The remaining notes are on the crystal's structure and ground state.", "Another structure of this formula, one built by analogy with a form of Zr₂TcFe, in space group Fm-3m, lies 13 meV per atom below the crystal."]}, "run_times": {"this_property": ["Our DFT code, r²SCAN single point with Bader charges (4 atoms, 2,744 k-points, spin-polarised): 85 s on 4 vCPUs (Intel Xeon)."]}}